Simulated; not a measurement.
{"formula": "Al3O3N", "space_group": "R-3m", "property": "lattice thermal conductivity", "of": {"temperature_K": 600}, "method": {"name": "the phonons' Boltzmann equation with three-phonon, four-phonon and isotope scattering, and wave-like tunnelling between branches, on forces from r²SCAN", "program": "The DFT code, phono3py 4.13 and FourPhonon 1.3, with our own scripts for the force constants", "known_error": "In our test of r²SCAN near 300 K on 44 crystals that are bonded in three dimensions, it lay typically 13% above single crystals' measured values and 50% above polycrystals', and one in ten was off by a factor of 2."}, "notes": ["The conductivity is a mean over directions, for the perfect lattice as it is at 0 K, whether or not that survives to this temperature.", "The force constants were fitted to the forces in 86 randomly displaced supercells, with Born charges found by perturbation theory with r²SCAN.", "The strongest bonds set the cubic forces' share, which says little of a loosely held atom.", "The carriers' medians are weighted by the heat that each mode carries, and that of the free path needn't be the product of the other two. These medians follow whichever modes still carry the heat, so more scattering can raise them.", "Branches are counted from the lowest at each wavevector.", "The phonons' mesh has 729 wavevectors, and a listed mode's share of the heat is that of all its equivalent wavevectors together. The modes nearest Γ also stand for the longer waves that the mesh misses, so their shares, and those of the lowest frequencies, depend on the mesh.", "Tunnelling between branches is in the conductivity, and is left out of the shares of the heat and of the medians.", "The crystal is taken as perfectly ordered, and any mixing of its elements on one kind of site, as in a solid solution, would usually lower the conductivity, and greatly if their masses differ widely.", "An element's sites are numbered in the order in which the structure lists them.", "Wavevectors q are in the reciprocal axes of the conventional cell.", "The remaining notes are on the crystal's structure and ground state.", "The gap in r²SCAN is typically 20 to 30% too narrow, by our tests."], "structure": {"cell": {"a": 5.617, "c": 13.954}, "sites": [["Al", "3a", 0, 0, 0], ["Al", "6c", 0, 0, 0.3675], ["Al", "9d", 0.5, 0, 0.5], ["O", "18h", 0.1579, 0.8421, 0.0826], ["N", "6c", 0, 0, 0.2376]], "relaxed_in": "r²SCAN", "starting_structure": "a calculated one from the Materials Project"}, "values": {"conductivity_W_per_m_K": 18, "conductivity_by_axis_W_per_m_K": {"a": 17, "b": 17, "c": 19}, "isotopically_pure_conductivity_W_per_m_K": 18, "conductivity_in_100_nm_grains_W_per_m_K": 12, "conductivity_by_axis_within_one_100_nm_grain_W_per_m_K": {"a": 12, "b": 12, "c": 14}, "frequency_below_which_heat_is_carried_in_100_nm_grains_cm-1": {"50%": 185, "90%": 467}, "percent_of_heat_by_the_lowest_three_branches_in_100_nm_grains": 69, "lattice_thermal_diffusivity_mm2_per_s": 4.5, "isochoric_heat_capacity_MJ_per_m3_K": 4.01, "heat_carriers": {"median_free_path_nm": 36, "median_speed_km_per_s": 6.4, "median_lifetime_ps": 5.0, "percent_of_heat_capacity_that_carries_half_the_heat": 0.88}, "frequency_below_which_heat_is_carried_cm-1": {"50%": 148, "90%": 397}, "percent_of_heat_by_frequency_cm-1": {"0 to 100": 30, "100 to 200": 39, "200 to 300": 15, "300 to 400": 7, "400 to 500": 4, "500 to 600": 3, "over 600": 2}, "percent_of_heat_by_branch": {"1": 20, "2": 36, "3": 21, "4": 1, "5": 1, "6": 4, "7 to 42": 16}, "modes_that_carry_the_most_heat": [{"branch": 3, "at": "q = (1/9, 0, 0)", "equivalent_wavevectors": 6, "frequency_cm-1": 85, "speed_km_per_s": 11, "lifetime_ps": 16, "percent_of_heat": 5.7}, {"branch": 2, "at": "q = (1/9, 0, 1/3)", "equivalent_wavevectors": 6, "frequency_cm-1": 79, "speed_km_per_s": 7.4, "lifetime_ps": 27, "percent_of_heat": 3.7}, {"branch": 2, "at": "q = (1/9, 0, 0)", "equivalent_wavevectors": 6, "frequency_cm-1": 49, "speed_km_per_s": 6.7, "lifetime_ps": 30, "percent_of_heat": 3.6}, {"branch": 1, "at": "q = (0, 1/9, 1/3)", "equivalent_wavevectors": 6, "frequency_cm-1": 77, "speed_km_per_s": 7.4, "lifetime_ps": 19, "percent_of_heat": 2.6}, {"branch": 1, "at": "q = (1/9, 0, 0)", "equivalent_wavevectors": 6, "frequency_cm-1": 45, "speed_km_per_s": 6.1, "lifetime_ps": 25, "percent_of_heat": 2.5}, {"branch": 2, "at": "q = (0, 1/9, 1/3)", "equivalent_wavevectors": 6, "frequency_cm-1": 79, "speed_km_per_s": 7.0, "lifetime_ps": 18, "percent_of_heat": 2.2}, {"branch": 3, "at": "q = (1/9, 0, 1/3)", "equivalent_wavevectors": 6, "frequency_cm-1": 123, "speed_km_per_s": 11, "lifetime_ps": 7.3, "percent_of_heat": 2.1}, {"branch": 3, "at": "q = (0, 0, 1/3)", "equivalent_wavevectors": 2, "frequency_cm-1": 93, "speed_km_per_s": 12, "lifetime_ps": 15, "percent_of_heat": 2.1}], "heat_capacity_weighted_anharmonic_linewidth_percent_of_frequency": 1.6, "cubic_forces_at_classical_thermal_displacements_percent_of_harmonic": 17, "four_phonon_percent_of_heat_carrying_phonons_scattering": 7, "tunnelling_percent_of_conductivity": 7}, "ground_state": {"method": "r²SCAN", "program": "dft", "energy_above_hull_meV_per_atom": 57, "magnetic_order": "none"}, "notes_on_the_results": {"notes": ["The conductivity would be 8% higher without four-phonon scattering, and unchanged in the relaxation-time approximation.", "Our own correction for the longest sound waves, which phono3py's mesh samples poorly, gives 12% of the conductivity.", "The grains' walls are taken to scatter every phonon. The conductivity in grains includes 1.2 W/(m K) of tunnelling, which was calculated again with the walls' scattering added to the modes' widths. The values by axis within one grain include tunnelling.", "Tunnelling isn't calculated again for the mean values without four-phonon scattering and with one isotope of each element, but is held at 1.2 W/(m K).", "By the fitted force constants, the lowest optical mode at Γ is 232 cm⁻¹, moving the atoms mostly perpendicular to c, with 97% of its kinetic energy on Al (97% on Al3); and the lowest mode of the waves that double the cell, at q = (1/2, 0, 1/2), is 162 cm⁻¹, moving the atoms mostly perpendicular to c, with 61% of its kinetic energy on Al (35% on Al3 and 14% on Al1), 28% on O and 11% on N. A mode can be low because its atoms are heavy, so these shares needn't show which atom is held most loosely.", "A separate calculation of its harmonic spectrum, by frozen waves, found no imaginary mode at its own wavevectors."]}, "run_times": {"this_property": ["Drawing of randomly displaced supercells: 2 s on 4 vCPUs (AMD EPYC).", "r²SCAN single point, 24 runs: from 12 s (42 atoms, 9 k-points) to 29 s (56 atoms, 9 k-points) on 4 vCPUs, summing to 7.2 min.", "r²SCAN single point, 66 runs: from 5 s (42 atoms, 18 k-points) to 12 s (70 atoms, 9 k-points) on 16 vCPUs, summing to 9.9 min.", "r²SCAN DFPT permittivity and Born charges with their ground state (14 atoms, 4×4×4 k-mesh, further k-points of its own for the field's response): 6 s on 16 vCPUs (AMD EPYC).", "phono3py and FourPhonon, phonon Boltzmann transport with three-phonon scattering and randomly sampled four-phonon processes, after a fit of force constants to given forces (14 atoms, 729 three-phonon q-points): 5.2 min on 16 vCPUs (AMD EPYC).", "Together these used 4.6 vCPU-hours."]}}